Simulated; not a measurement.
{"title": "Further dissociation, on bare Ge(100), with buckled dimers (p(2×2)): first HfCl₄ dissociates at its bond to Cl; and in this step the fragment gives Cl to the face", "sort": "further dissociation", "process": "Steps of this sort occur in chemical vapour and atomic layer deposition. These molecules and this surface are one of many combinations that were calculated for comparison, and need not be a working process.", "equation": "HfCl₃* → HfCl₂* + Cl*", "notation": "A star marks what is bound to the surface.", "surface": "bare Ge(100), with buckled dimers (p(2×2)), carrying the product of HfCl₄ → HfCl₃* + Cl*. Its Hf atom is bonded to two Ge of the face's own", "molecules": ["HfCl₄, hafnium tetrachloride"], "series": [{"series": "on several surfaces: first HfCl₄ dissociates at its bond to Cl; and in this step the fragment gives Cl to the face", "what_changes": "the surface", "here": "bare Ge(100), with buckled dimers (p(2×2))"}, {"series": "on bare Ge(100), with buckled dimers (p(2×2)): first MCl₄ dissociates at its bond to Cl; and in this step the fragment gives Cl to the face", "what_changes": "the central atom M", "here": "Hf"}, {"series": "on bare Ge(100), with buckled dimers (p(2×2)): first HfL₄ dissociates at its bond to L; and in this step the fragment gives L to the face", "what_changes": "the ligand L", "here": "Cl"}, {"series": "on bare Ge(100), with buckled dimers (p(2×2)): HfCl₄ loses one Cl after another, the first as it arrives from the gas", "what_changes": "the number of ligands already lost", "here": 1}], "method": {"slab": "The slab was cut from the bulk crystal, with 7 atomic layers and an H-capped back. The lowest 2 layers and their H are held. The cell has r²SCAN+rVV10's own lattice constants. The p(2×2) buckling stands in for the real face's closely related c(4×2). For this record DFT relaxed all but the 32 held atoms of the slab's 77 (HfGe₅₆H₁₆Cl₄), in a periodic cell of 11.31 by 11.31 Å at 90° (1.28 nm²) that is 25 Å high.", "dft": "Plane-wave PAW DFT in our DFT code, with a cutoff of 510 eV (around which the plane waves fade out), a 2×2 mesh of k-points shifted from Γ by 0.5 and 0.5 of a step, Gaussian smearing of 0.01 eV and a dipole correction. Structures were converged on r²SCAN+rVV10's own forces, to 0.03 eV/Å unless a doubt says otherwise, by our optimiser, in which a learned potential only chooses the next point. Each energy is then a single point with a search for lower electronic states, magnetic ones included. The values in HSE06-D3(BJ), rev-vdW-DF2 and RPBE are such single points on r²SCAN+rVV10's structures, and not those methods' own minima or saddles. RPBE has no dispersion term, so can put a state that dispersion binds, as it does a large adsorbed molecule, far too high.", "search": "Paths were searched with the potential PET-MAD (PET-MAD-S 1.6, learned from r²SCAN without spin), with D3(BJ) added. From 7 choices of reacting atoms it relaxed 193 poses with the bonds half made, tried to climb from 26 of them to saddles, and drove the bonds from 20 other starts, and found 10 paths, repeats included. The choices were of these sorts: towards a Ge atom bonded to one Cl and three Ge, with the Hf brought to a Ge atom bonded to three Ge; towards a Ge atom bonded to three Ge; towards a Ge atom bonded to three Ge, with the Hf brought to a Ge atom bonded to three Ge. A second learned potential made 130 further searches for saddles. The path that is given began as the second potential's proposal. 3 of the lowest paths were then tried in DFT. The record gives one that runs downhill from the gas if there is one, and otherwise the lowest, preferring those without side reactions. Each saddle has a negative curvature in DFT, and was followed down on both sides. A lower path, or another reaction altogether, may exist.", "zero_point_terms": "They are harmonic, from the vibrations of 14 atoms at and around the reacting bonds, with all the others held. Each is for r²SCAN+rVV10's own states, and needn't suit a method whose value is between others.", "warnings": "The optimiser's points go through the program's interface for dynamics, which can warn of a trajectory's energy whenever the search jumps to an unrelated structure. A real change of electronic state at a given structure shows against its single point, and is then listed as a doubt."}, "known_errors": ["This sort of step hasn't been checked against measurements. Where 17 of our saddles' energies from the gas were set against experiments, mostly for small molecules on silicon and metals, r²SCAN+rVV10 was off by 0.38 eV on average (70% of their mean size), and too low in 16. On the same structures the error was 0.30 eV (55%) in rev-vdW-DF2, 0.28 eV (51%) in RPBE.", "In 97 random steps of this kind, searched with one potential, a second search with twice the tries found a path more than 0.1 eV lower, or one with no barrier, in 16, where barriers averaged 0.9 eV. Three slower ones hadn't ended, and neither search can find a mechanism that wasn't among its routes.", "On our structures, mostly of non-metals, VASP's single points repeated 133 of r²SCAN+rVV10's barriers to 0.008 eV on average (1% of their mean size), and 159 reaction energies to 0.012 eV (1%). A finer k-mesh moved such values by under 0.01 eV on average (under 1%), and by 0.17 eV at most.", "Energies are electronic ones, extrapolated to no smearing, with no zero-point, thermal or entropy terms and no spin–orbit coupling. They hold for this slab and coverage, and the slab's size wasn't varied for this case."], "doubts": ["Some of these results are doubtful; see the notes after them."], "reacting_bonds": {"site_and_mechanism": "towards a Ge atom bonded to three Ge, with the Hf brought to a Ge atom bonded to three Ge (as the search began, since a pair that it drew together doesn't meet on the path)", "bonds_to_form": ["Cl75–Ge56"], "bonds_to_break": ["Hf73–Cl75"], "pairs_that_the_search_drew_together": ["Hf73–Ge54"]}, "outcome": "One saddle was found on the path.", "values": [{"quantity": "barrier", "definition": "The energy of the saddle less that of the surface before the step. The path itself starts 0.34 eV above the latter, and no barrier between those two was calculated.", "eV": {"r²SCAN+rVV10": 1.58, "HSE06-D3(BJ)": 1.74, "rev-vdW-DF2": 1.51, "RPBE": 1.56}, "agreement": "The slab's 3 methods with dispersion span 0.23 eV, or 15% of r²SCAN+rVV10's value.", "zero_point_term_to_add_eV": {"r²SCAN+rVV10": -0.01}}, {"quantity": "reverse barrier, with further reactions", "definition": "The energy of the saddle less that of the path's end. It isn't that of the equation as written, since other bonds have changed too (in the path's end, Ge55–Cl75 parted).", "eV": {"r²SCAN+rVV10": 1.3, "HSE06-D3(BJ)": 1.42, "rev-vdW-DF2": 1.1, "RPBE": 1.24}, "agreement": "The slab's 3 methods with dispersion span 0.32 eV, or 25% of r²SCAN+rVV10's value.", "zero_point_term_to_add_eV": {"r²SCAN+rVV10": -0.02}}, {"quantity": "reaction energy, with further reactions", "definition": "The energy of the path's end less that of the surface before the step. It's negative where the step releases energy. The product is the minimum in which this path ends, and may not be the lowest. It isn't that of the equation as written, since other bonds have changed too (in the path's end, Ge55–Cl75 parted).", "eV": {"r²SCAN+rVV10": 0.28, "HSE06-D3(BJ)": 0.32, "rev-vdW-DF2": 0.41, "RPBE": 0.32}, "agreement": "The slab's 3 methods with dispersion agree on the sign, and span 0.13 eV, or 46% of r²SCAN+rVV10's value. RPBE, without dispersion, has the same sign as r²SCAN+rVV10.", "zero_point_term_to_add_eV": {"r²SCAN+rVV10": 0.01}}], "rate_constants": {"about": "log₁₀ of rates in s⁻¹ over one saddle at one site, by harmonic transition-state theory. Each takes its method's energies, and r²SCAN+rVV10's quantum vibrations of the atoms that the zero-point terms cover, with those under 50 cm⁻¹ raised to that. The spread is that of the methods with dispersion. It isn't the whole error, since tunnelling, other paths, anharmonic motion and the other atoms' entropy are left out. None is given where a barrier is too low for the theory, or from a molecule that the method binds by under 3kT. They haven't been checked against measurements, and aren't rates of growth or etching.", "tables": [{"of": "From the surface before the step over the saddle.", "rates": [{"celsius": 100, "log10_per_second": {"r²SCAN+rVV10": -8.3, "HSE06-D3(BJ)": -10.4, "rev-vdW-DF2": -7.3, "RPBE": -7.9}, "spread_in_decades": 3.1}, {"celsius": 200, "log10_per_second": {"r²SCAN+rVV10": -3.8, "HSE06-D3(BJ)": -5.4, "rev-vdW-DF2": -3.0, "RPBE": -3.5}, "spread_in_decades": 2.4}, {"celsius": 300, "log10_per_second": {"r²SCAN+rVV10": -0.8, "HSE06-D3(BJ)": -2.2, "rev-vdW-DF2": -0.2, "RPBE": -0.6}, "spread_in_decades": 2.0}, {"celsius": 400, "log10_per_second": {"r²SCAN+rVV10": 1.2, "HSE06-D3(BJ)": 0.1, "rev-vdW-DF2": 1.8, "RPBE": 1.4}, "spread_in_decades": 1.7}]}]}, "states": {"about": "All of these are r²SCAN+rVV10's, unless a key names another method. An atom's number is its place in the cell, and a bonded neighbour is any atom within about 1.3 times the sum of the covalent radii, which at a saddle can be a mere contact. Energies count from the surface before the step, with any arriving gas far away. An imaginary wavenumber is from DFT's curvature along a direction that the optimiser's model gave, so its size is a lower limit. Bader's charges are left out where their basins were doubtful, and on a slab with covalent bonds between like atoms, where their signs can mislead. Löwdin's are on another scale, and are too positive by the electrons that their orbitals miss, as their mean shows. Atoms' moments are Hirshfeld's. A slab's gap and edges are those of the whole thin slab at its k-points, surface states and underside included, so they aren't the material's own. Those points omit Γ, so they can overstate even the slab's gap, and serve only to compare states. The dipole is the whole cell's, and is positive where its positive end is on top.", "in_order": [{"state": "the surface before the step", "is": "a minimum", "energy_eV": 0.0, "lengths_Å": {"Cl75–Ge56": 4.26, "Hf73–Cl75": 2.44, "Hf73–Ge54": 4.6}, "bonded_neighbours_Å": {"Ge54": "Ge46 2.53, Ge43 2.55, Ge55 2.58", "Ge56": "Ge41 2.53, Ge48 2.53, Ge51 2.54", "Hf73": "Cl77 2.29, Cl76 2.30, Cl75 2.44, Ge50 2.64, Ge47 3.02", "Cl75": "Hf73 2.44, Ge55 2.53"}, "loewdin_charges_e": {"Ge54": -0.07, "Ge56": -0.07, "Hf73": 1.05, "Cl75": -0.17, "mean of all atoms": 0.03}, "gap_eV": {"r²SCAN+rVV10": 0.65, "HSE06-D3(BJ)": 1.0}, "band_edges_from_the_vacuum_eV": {"r²SCAN+rVV10": {"highest_filled": -5.34, "lowest_empty": -4.69}, "HSE06-D3(BJ)": {"highest_filled": -5.5, "lowest_empty": -4.49}}, "dipole_e_Å": -0.38}, {"state": "the path's start", "is": "a minimum", "energy_eV": 0.34, "lengths_Å": {"Cl75–Ge56": 4.6, "Hf73–Cl75": 2.44, "Hf73–Ge54": 4.36}}, {"state": "the saddle", "is": "a saddle", "energy_eV": 1.58, "lengths_Å": {"Cl75–Ge56": 3.64, "Hf73–Cl75": 3.73, "Hf73–Ge54": 4.29}, "angles_deg": {"Hf73–Cl75–Ge56": 120}, "imaginary_wavenumber_per_cm": 35, "bonded_neighbours_Å": {"Ge54": "Ge43 2.50, Ge46 2.53, Ge55 2.59", "Ge56": "Ge48 2.42, Ge41 2.42, Ge51 2.44", "Hf73": "Cl77 2.30, Cl76 2.31, Ge50 2.62, Ge55 2.74, Ge47 2.79", "Cl75": "Ge55 2.27"}, "loewdin_charges_e": {"Ge54": -0.04, "Ge56": 0.23, "Hf73": 0.91, "Cl75": -0.29, "mean of all atoms": 0.03}, "moments_muB": {"cell": 0.0, "Ge51": 0.41, "Ge47": -0.21, "Hf73": -0.11}, "gap_eV": {"r²SCAN+rVV10": 0.26, "HSE06-D3(BJ)": 0.5}, "dipole_e_Å": -0.69, "other_bonds_since_the_reactants": "Ge55–Hf73 formed, and Ge47–Ge55 parted"}, {"state": "the path's end", "is": "a minimum", "energy_eV": 0.28, "lengths_Å": {"Cl75–Ge56": 2.18, "Hf73–Cl75": 6.12, "Hf73–Ge54": 4.15}, "bonded_neighbours_Å": {"Ge54": "Ge46 2.53, Ge43 2.53, Ge55 2.65", "Ge56": "Cl75 2.18, Ge41 2.46, Ge48 2.46, Ge51 2.52", "Hf73": "Cl77 2.29, Cl76 2.31, Ge55 2.64, Ge50 2.64, Ge47 2.95", "Cl75": "Ge56 2.18"}, "loewdin_charges_e": {"Ge54": -0.04, "Ge56": 0.32, "Hf73": 0.95, "Cl75": -0.24, "mean of all atoms": 0.03}, "gap_eV": {"r²SCAN+rVV10": 0.58, "HSE06-D3(BJ)": 0.93}, "dipole_e_Å": -0.61, "other_bonds_since_the_reactants": "Ge55–Hf73 formed, and Ge55–Cl75 parted"}]}, "structures": {"about": "Positions in Å of the reacting groups and the atoms that hold them, with the vacuum along +z. The slab is periodic in its plane, so two bonded atoms may be printed a cell apart. The minima and saddles are r²SCAN+rVV10's.", "the path's start": "Ge41 4.28 15.51 14.04; Ge43 4.12 9.96 14.13; Ge46 1.47 7.23 14.07; Ge47 -1.42 9.73 13.99; Ge48 1.45 12.64 13.92; Ge50 -2.29 7.81 15.42; Ge51 5.26 11.67 15.60; Ge54 2.49 8.84 15.72; Ge55 0.74 10.55 14.99; Ge56 3.60 13.31 14.83; Hf73 -1.55 9.78 17.05; Cl75 -0.07 11.72 17.11; Cl76 -3.53 10.70 17.73; Cl77 -0.69 8.54 18.76", "the saddle": "Ge41 4.25 15.54 14.01; Ge43 4.10 9.83 14.09; Ge46 1.45 7.28 14.11; Ge47 -1.41 9.78 14.01; Ge48 1.34 12.51 14.04; Ge50 -2.38 7.80 15.42; Ge51 5.22 11.74 15.17; Ge54 2.62 8.76 15.80; Ge55 0.93 10.72 15.73; Ge56 3.46 13.39 14.79; Hf73 -1.42 9.82 16.79; Cl75 1.53 11.97 17.53; Cl76 -2.99 11.40 17.41; Cl77 -0.37 8.73 18.52", "the path's end": "Ge41 4.28 15.54 13.99; Ge43 4.02 9.79 14.08; Ge46 1.44 7.25 14.08; Ge47 -1.27 9.80 13.95; Ge48 1.38 12.62 14.05; Ge50 -2.29 7.92 15.38; Ge51 5.10 11.83 14.81; Ge54 2.36 8.90 15.76; Ge55 0.53 10.80 15.45; Ge56 3.35 13.59 15.16; Hf73 -1.50 9.94 16.89; Cl75 3.13 13.92 17.30; Cl76 -3.26 11.35 17.36; Cl77 -0.52 9.01 18.74"}, "notes_on_the_results": {"doubts": ["By the path's end, Ge55–Cl75 parted too. The equation doesn't show that, and the energies include it."]}, "run_times": ["search for the lowest product with the learned potential PET-MAD and D3(BJ), 3 runs (77 atoms): 311 to 372 s each on 16 vCPUs (AMD EPYC, Intel Xeon).", "first guesses at the step's saddles with the learned potential PET-MAD and D3(BJ), 2 runs (77 atoms): 214 to 363 s each on 16 vCPUs (AMD EPYC).", "relaxations with a learned potential, and not DFT, 2 runs (77 atoms): 23 to 32 s each on one shared H100.", "checks of the proposed structures with the learned potential PET-MAD and D3(BJ), 3 runs (77 atoms): 15 to 85 s each on 8 vCPUs (AMD EPYC, Intel Xeon).", "r²SCAN+rVV10 relaxation in our DFT code, with the learned potential PET-MAD choosing the steps, 13 runs (72 to 77 atoms): 42 to 321 s each on 16 vCPUs (AMD EPYC, Intel Xeon).", "r²SCAN+rVV10 single point in our DFT code, with a search for lower electronic states, 19 runs (72 to 77 atoms): 122 to 594 s each on 16 vCPUs (AMD EPYC, Intel Xeon).", "r²SCAN+rVV10 relaxation of a molecule in our DFT code, with the learned potential PET-MAD choosing the steps (5 atoms): 16 s on 8 vCPUs (AMD EPYC).", "r²SCAN+rVV10 single point of a molecule in our DFT code, with a search for lower electronic states (5 atoms): 28 s on 8 vCPUs (AMD EPYC).", "search for the step's paths with the learned potential PET-MAD and D3(BJ) (77 atoms): 1,661 s on 16 vCPUs (AMD EPYC).", "searches for saddles and their ends with a learned potential, and not DFT, 3 runs (77 atoms): 5 to 280 s each on one shared H100.", "turning groups about their bonds, with no energies: 3 s on 4 vCPUs (AMD EPYC).", "r²SCAN+rVV10 search for saddles and their ends in our DFT code, with the learned potential PET-MAD choosing the steps, 2 runs (77 atoms): 3,925 to 8,597 s each on 16 vCPUs (AMD EPYC, Intel Xeon).", "rev-vdW-DF2 single point in our DFT code, with a search for lower electronic states (77 atoms): 126 s on 16 vCPUs (AMD EPYC).", "RPBE single point in our DFT code, with a search for lower electronic states (77 atoms): 189 s on 16 vCPUs (Intel Xeon).", "HSE06-D3(BJ) single point in our DFT code, with a search for lower electronic states (77 atoms): 818 s on 16 vCPUs (AMD EPYC).", "rev-vdW-DF2 single points on 2 structures in our DFT code, with a search for lower electronic states (77 atoms): 582 s on 16 vCPUs (Intel Xeon).", "RPBE single points on 2 structures in our DFT code, with a search for lower electronic states (77 atoms): 295 s on 16 vCPUs (Intel Xeon).", "HSE06-D3(BJ) single points on 2 structures in our DFT code, with a search for lower electronic states (77 atoms): 1,727 s on 32 vCPUs (AMD EPYC 9755).", "r²SCAN+rVV10 force constants by finite differences in our DFT code, 3 runs (77 atoms): 2,125 to 10,865 s each on 16 vCPUs (Intel Xeon)."]}